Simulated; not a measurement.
{"formula": "CaTiGeO5", "space_group": "C2/c", "property": "Seebeck coefficient against doping and temperature", "of": {"carriers": "electrons"}, "method": {"name": "Boltzmann equation at a constant relaxation time, on r²SCAN's bands with spin–orbit coupling", "program": "The DFT code and BoltzTraP2 26.3.1"}, "notes": ["BoltzTraP2 interpolated the bands from 219 k-points that symmetry leaves distinct, and misses further points near the edges by about 1 meV.", "Each mass is that of one parabolic band with as many electrons and the same conductivity or Seebeck coefficient.", "The values without an axis are for grains of all orientations side by side. In so low a symmetry the axes are the conductivity's principal ones, which are found anew at each doping and temperature.", "While one sign of carrier conducts, the coefficient depends on how the relaxation time changes with energy, and not on its length. The second set of values has scattering in proportion to the density of states, which in doped crystals missed measurements by more, nearly always falling short, and sometimes had the wrong sign.", "Doping only moves the Fermi level in the static crystal's bands, which is crude at 10²¹ per cm³. Phonon drag and polarons are left out, and whether the crystal can be so doped or so heated isn't calculated.", "The remaining notes are on the crystal's structure and ground state.", "In a wide-gap oxide of Ti, V, Nb, Ta, Mo or W, the gap in r²SCAN is typically 0 to 15% below the measured edge of absorption, by our tests."], "caution": "Some of these results are doubtful; see the notes after them.", "structure": {"cell": {"a": 6.67, "b": 8.881, "c": 7.133, "beta": 113.68}, "sites": [["Ca", "4e", 0, 0.3256, 0.25], ["Ti", "4a", 0, 0, 0], ["Ge", "4e", 0, 0.6815, 0.25], ["O", "4e", 0, 0.0669, 0.25], ["O", "8f", 0.1055, 0.2088, 0.6065], ["O", "8f", 0.1902, 0.4424, 0.921]], "relaxed_in": "r²SCAN", "starting_structure": "a calculated one from the Materials Project"}, "values": {"net_doping_per_cm3": [1e+18, 1e+19, 1e+20, 1e+21], "seebeck_coefficient_microvolt_per_K": {"300 K": [-529, -333, -158, -72], "600 K": [-657, -460, -272, -135], "900 K": [-747, -549, -355, -188]}, "seebeck_coefficient_with_scattering_by_density_of_states_microvolt_per_K": {"300 K": [-460, -266, -94, 3], "600 K": [-561, -363, -173, -28], "900 K": [-633, -435, -240, -72]}, "seebeck_coefficient_by_axis_microvolt_per_K": {"best conducting": {"300 K": [-537, -341, -167, -82], "600 K": [-675, -477, -290, -149], "900 K": [-764, -566, -371, -200]}, "second": {"300 K": [-518, -322, -145, -56], "600 K": [-633, -435, -247, -108], "900 K": [-718, -520, -327, -164]}, "third": {"300 K": [-518, -322, -143, -32], "600 K": [-619, -422, -231, -83], "900 K": [-696, -498, -304, -139]}}, "conductivity_over_relaxation_time_1e18_per_ohm_m_s": {"300 K": [0.022, 0.22, 2.0, 14], "600 K": [0.017, 0.17, 1.6, 12], "900 K": [0.013, 0.13, 1.2, 10]}, "conductivity_over_relaxation_time_by_axis_1e18_per_ohm_m_s": {"best conducting": {"300 K": [0.038, 0.38, 3.6, 30], "600 K": [0.033, 0.32, 3.2, 27], "900 K": [0.026, 0.26, 2.6, 23]}, "second": {"300 K": [0.014, 0.14, 1.2, 6.8], "600 K": [0.0094, 0.094, 0.87, 5.6], "900 K": [0.0062, 0.062, 0.59, 4.5]}, "third": {"300 K": [0.014, 0.13, 1.2, 5.4], "600 K": [0.0088, 0.087, 0.8, 4.4], "900 K": [0.0053, 0.052, 0.5, 3.4]}}, "fermi_level_above_the_conduction_band_bottom_eV": {"300 K": [-0.09, -0.03, 0.04, 0.19], "600 K": [-0.26, -0.14, -0.01, 0.15], "900 K": [-0.46, -0.28, -0.1, 0.1]}, "conductivity_mass_in_electron_masses": {"300 K": [1.3, 1.3, 1.4, 2.0], "600 K": [1.7, 1.7, 1.8, 2.3], "900 K": [2.2, 2.2, 2.3, 2.7]}, "seebeck_mass_in_electron_masses": {"300 K": [1.3, 1.3, 1.4, 2.5], "600 K": [1.8, 1.8, 1.9, 2.6], "900 K": [2.4, 2.4, 2.4, 2.9]}, "highest_power_factor_over_relaxation_time_1e10_W_per_m_K2_s": {"300 K": 7.2, "600 K": 22, "900 K": 37}, "doping_at_that_power_factor_per_cm3": {"300 K": 1e+21, "600 K": 1e+21, "900 K": 1e+21}, "seebeck_coefficient_at_that_power_factor_microvolt_per_K": {"300 K": -72, "600 K": -135, "900 K": -188}, "with_a_coefficient_of_at_least_100_microvolt_per_K": {"highest_power_factor_over_relaxation_time_1e10_W_per_m_K2_s": {"300 K": 5.5}, "doping_at_that_power_factor_per_cm3": {"300 K": 3e+20}, "seebeck_coefficient_at_that_power_factor_microvolt_per_K": {"300 K": -101}}, "gap_of_these_bands_eV": 3.27}, "ground_state": {"method": "r²SCAN", "program": "dft", "energy_above_hull_meV_per_atom": 0, "magnetic_order": "none"}, "notes_on_the_results": {"notes": ["The bands have a gap of 3.27 eV, against a gap of 3.27 eV without spin–orbit coupling.", "Within 0.3 eV of their bottom, the conduction bands have minima at Γ (one valley) and at the zone-boundary point k = (0, 1, 0) (one valley, 0.30 eV higher). Here k is in the reciprocal axes of the conventional cell. Valleys with a barrier of under 15 meV between them count as one.", "The highest power factor is sought among the dopings of 10¹⁷ to 10²¹ per cm³ that give the coefficient the carriers' own sign, and leave the Fermi level within 0.5 eV of the gap. At 300, 600 and 900 K it is still rising at one of those limits. At 300 K its coefficient is under 100 μV/K in size, so the carriers' own conduction of heat would leave a poor thermoelectric."], "on_the_method": {"known_error": "In our only tests with gaps over 1 eV in r²SCAN, on three oxides and TiCoSb, whose gaps reach 2.2 eV, it fell short of all 14 measured coefficients, typically by a third."}}, "run_times": {"this_property": ["r²SCAN+SOC single point with band energies, 2 runs (16 atoms, 48 k-points): 26 s (bands at 72 k-points) and 70 s (bands at 187 k-points) on 16 vCPUs (AMD EPYC).", "BoltzTraP2, band interpolation and Boltzmann transport (16 atoms, 16 bands, 219 irreducible k-points): 6 s on 4 vCPUs (Intel Xeon).", "BoltzTraP2, band interpolation and search for valleys (16 atoms, 16 bands, 219 irreducible k-points): 2 s on 4 vCPUs (Intel Xeon).", "Together these used 26 vCPU-minutes."]}}